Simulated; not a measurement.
{"formula": "K3NaPd2F9", "space_group": "P-3m1", "property": "a calculation that gave no result", "of": {"calculation": "magnetocrystalline anisotropy", "settings": {"functional": "r2SCAN", "self-consistent": false}}, "method": {"name": "magnetocrystalline anisotropy, for the crystal as relaxed in r²SCAN", "program": "dft"}, "notes": ["The remaining notes are on the crystal's structure and ground state.", "r²SCAN can choose the wrong magnetic order, or give one to a crystal that really has none."], "caution": "The crystal's structure or ground state is in some doubt; see the notes after the results.", "structure": {"cell": {"a": 5.969, "c": 7.308}, "sites": [["K", "1a", 0, 0, 0], ["K", "2d", "1/3", "2/3", 0.3517], ["Na", "1b", 0, 0, 0.5], ["Pd", "2d", "1/3", "2/3", 0.8365], ["F", "3e", 0.5, 0, 0], ["F", "6i", 0.1708, 0.8292, 0.6764]], "relaxed_in": "r²SCAN", "starting_structure": "a calculated one from the Alexandria database"}, "ground_state": {"method": "r²SCAN", "program": "dft", "energy_above_hull_meV_per_atom": 18, "magnetic_order": "antiferromagnetic"}, "notes_on_the_results": {"notes": ["The anisotropy is not settled, since second variation couldn't be solved, and self-consistent runs alone aren't made for an order of so low a symmetry. The finest k-mesh has 48 points, with a smearing of 0.05 eV.", "The remaining notes are on the crystal's structure and ground state.", "In its magnetic order, a distortion strains the crystal by up to 1.8% and shifts atoms by up to 0.07 Å, which is averaged out in the structure that is given.", "Without a U, the gap in r²SCAN of a compound with moments on an open d shell can be several times too narrow."]}, "run_times": {"this_calculation": ["r²SCAN single point with force-theorem magnetic anisotropy, stopped by an error (30 atoms, 48 k-points, spin-polarised): 93 s on 16 vCPUs (Intel Xeon).", "r²SCAN single point (30 atoms, 48 k-points, spin-polarised): 69 s on 16 vCPUs (Intel Xeon).", "pymatgen, Ewald sums of magnetic dipoles: 1 s on 4 vCPUs (AMD EPYC).", "Together these used 43 vCPU-minutes."]}}